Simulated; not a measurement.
{"formula": "ZnSnO3", "space_group": "R3c", "property": "Seebeck coefficient against doping and temperature", "of": {"carriers": "electrons"}, "method": {"name": "Boltzmann equation at a constant relaxation time, on HSE06's bands with spin–orbit coupling, as our own script fitted them to its levels and r²SCAN's", "program": "Our DFT code and BoltzTraP2 26.3.1", "known_error": "In our only tests with gaps over 1 eV in r²SCAN, on three oxides and TiCoSb, whose gaps reach 2.2 eV, it fell short of all 14 measured coefficients, typically by a third."}, "notes": ["BoltzTraP2 interpolated the bands from 151 k-points that symmetry leaves distinct, and misses further points near the edges by about 1 meV.", "Each mass is that of one parabolic band with as many electrons and the same conductivity or Seebeck coefficient.", "The values without an axis are for grains of all orientations side by side.", "While one sign of carrier conducts, the coefficient depends on how the relaxation time changes with energy, and not on its length. The second set of values has scattering in proportion to the density of states, which in doped crystals missed measurements by more, nearly always falling short, and sometimes had the wrong sign.", "The highest power factor is sought among the dopings of 10¹⁷ to 10²¹ per cm³ that give the coefficient the carriers' own sign, and leave the Fermi level within 0.5 eV of the gap.", "Doping only moves the Fermi level in the static crystal's bands, which is crude at 10²¹ per cm³. Phonon drag and polarons are left out, and whether the crystal can be so doped or so heated isn't calculated.", "The remaining notes are on the crystal's structure and ground state.", "The gap of an oxide of Zn, Cd, In or tetravalent Sn in r²SCAN is often half the real one."], "caution": "Some of these results are doubtful; see the notes after them.", "values": {"net_doping_per_cm3": [1e+18, 1e+19, 1e+20, 1e+21], "seebeck_coefficient_microvolt_per_K": {"300 K": [-310, -133, -35, null], "600 K": [-400, -210, -68, null], "900 K": [-454, -260, -99, null]}, "seebeck_coefficient_with_scattering_by_density_of_states_microvolt_per_K": {"300 K": [-263, -97, -19, null], "600 K": [-351, -165, -39, null], "900 K": [-402, -211, -61, null]}, "seebeck_coefficient_by_axis_microvolt_per_K": {"a": {"300 K": [-310, -133, -35, null], "600 K": [-400, -210, -68, null], "900 K": [-454, -260, -99, null]}, "c": {"300 K": [-310, -133, -35, null], "600 K": [-400, -210, -68, null], "900 K": [-454, -260, -99, null]}}, "conductivity_over_relaxation_time_1e18_per_ohm_m_s": {"300 K": [0.12, 1.1, 10, null], "600 K": [0.11, 1.1, 10, null], "900 K": [0.11, 1.1, 9.9, null]}, "conductivity_over_relaxation_time_by_axis_1e18_per_ohm_m_s": {"a": {"300 K": [0.12, 1.1, 10, null], "600 K": [0.11, 1.1, 10, null], "900 K": [0.11, 1.1, 9.9, null]}, "c": {"300 K": [0.12, 1.1, 10, null], "600 K": [0.11, 1.1, 10, null], "900 K": [0.11, 1.1, 9.9, null]}}, "fermi_level_above_the_conduction_band_bottom_eV": {"300 K": [-0.02, 0.06, 0.31, null], "600 K": [-0.11, 0.03, 0.3, null], "900 K": [-0.21, -0.02, 0.28, null]}, "conductivity_mass_in_electron_masses": {"300 K": [0.24, 0.25, 0.28, null], "600 K": [0.25, 0.26, 0.28, null], "900 K": [0.26, 0.26, 0.28, null]}, "seebeck_mass_in_electron_masses": {"300 K": [0.24, 0.24, 0.25, null], "600 K": [0.24, 0.24, 0.25, null], "900 K": [0.24, 0.25, 0.25, null]}, "highest_power_factor_over_relaxation_time_1e10_W_per_m_K2_s": {"300 K": 2.0, "600 K": 5.6, "900 K": 10}, "doping_at_that_power_factor_per_cm3": {"300 K": 1e+19, "600 K": 3e+19, "900 K": 5e+19}, "seebeck_coefficient_at_that_power_factor_microvolt_per_K": {"300 K": -131, "600 K": -135, "900 K": -134}, "gap_of_these_bands_eV": 3.14}, "structure": {"cell": {"a": 5.27, "c": 14.021}, "sites": [["Zn", "6a", 0, 0, 0], ["Sn", "6a", 0, 0, 0.2179], ["O", "18b", 0.0358, 0.3569, 0.2876]], "relaxed_in": "r²SCAN", "starting_structure": "a calculated one from the Materials Project"}, "ground_state": {"method": "r²SCAN", "program": "our DFT code", "energy_above_hull_meV_per_atom": 32, "magnetic_order": "none"}, "notes_on_the_results": {"notes": ["The bands are r²SCAN's, corrected by a fit to HSE06's own levels at 42 k-points. Near the edges the fit misses a point that is left out of it by about 4 meV, on average.", "The bands have a gap of 3.14 eV, against a gap of 1.99 eV in r²SCAN with spin–orbit coupling.", "Within 0.3 eV of their bottom, the conduction bands have minima at Γ (one valley).", "A null Seebeck coefficient at one doping is where the Fermi level would lie over 0.5 eV beyond the gap, which wasn't calculated.", "The remaining notes are on the crystal's structure and ground state.", "Only estimates put some other structures of this formula higher, so one may still be lower. They rest partly on a stored DFT result in VASP's r²SCAN+rVV10, shifted by a fit to the scale of our DFT code's r²SCAN, and partly on a structure that a learned potential relaxed, and DFT didn't."]}, "run_times": {"this_property": ["Our DFT code, r²SCAN+SOC single point with band energies, 4 runs (10 atoms, 108 k-points): from 18 s (bands at 22 k-points) to 24 s (bands at 64 k-points) on 16 vCPUs (AMD EPYC), summing to 84 s.", "Our DFT code, r²SCAN+SOC single point with band energies (10 atoms, 108 k-points, bands at 10 k-points): 32 s on 4 vCPUs (AMD EPYC).", "Gaussian-process model of a hybrid's correction to the bands, 3 runs: 1 to 2 s each on 4 vCPUs (AMD EPYC), summing to 4 s.", "Our DFT code, HSE06+SOC single point with band energies, 2 runs (10 atoms, 50 k-points, light settings): 4.1 min (bands at 14 k-points) and 5.5 min (bands at 18 k-points) on 16 vCPUs (AMD EPYC).", "BoltzTraP2, band interpolation and Boltzmann transport (10 atoms, 20 bands, 151 irreducible k-points): 10 s on 4 vCPUs (AMD EPYC).", "BoltzTraP2, band interpolation and search for valleys (10 atoms, 20 bands, 151 irreducible k-points): 3 s on 4 vCPUs (AMD EPYC).", "Together these used 3.0 vCPU-hours."]}}